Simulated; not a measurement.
{"formula": "Ba4Te3Se", "space_group": "Pmmm", "property": "relaxed structure and formation energy", "method": {"name": "r²SCAN+rVV10", "program": "dft"}, "notes": ["A learned potential took the relaxation's first steps, and DFT finished it. No distortion of lower symmetry was looked for, except any that an order of spins or orbitals brings, so the crystal may be unstable against one.", "The values with spin–orbit coupling rest on a further run, with no atom moved. All the others leave it out.", "The hull is built from a list of measured and predicted phases of these elements, in the same method. Most of those were relaxed by a learned potential and then loosely by DFT, which in a few left the potential's cell as it was.", "A label such as Ba1 counts that element's sites, in the structure's order.", "The formation energy is relative to bcc Ba, trigonal Te and trigonal Se.", "The gap in r²SCAN+rVV10 is typically 20 to 30% too narrow, by our tests.", "With spin–orbit coupling a gap in r²SCAN+rVV10 is usually too narrow, so it needn't be nearer the real one than the gap without."], "structure": {"cell": {"a": 4.881, "b": 6.93, "c": 9.795}, "sites": [["Ba", "1a", 0, 0, 0], ["Ba", "1c", 0, 0, 0.5], ["Ba", "2t", 0.5, 0.5, 0.2628], ["Te", "1e", 0, 0.5, 0], ["Te", "2s", 0.5, 0, 0.2519], ["Se", "1g", 0, 0.5, 0.5]], "relaxed_in": "r²SCAN+rVV10", "before_relaxation": {"source": "a calculated one from the Open Quantum Materials Database", "space_group": "Pmmm", "cell": {"a": 4.94, "b": 6.998, "c": 9.869}, "sites": [["Ba", "1a", 0, 0, 0], ["Ba", "1c", 0, 0, 0.5], ["Ba", "2t", 0.5, 0.5, 0.2624], ["Te", "1e", 0, 0.5, 0], ["Te", "2s", 0.5, 0, 0.2519], ["Se", "1g", 0, 0.5, 0.5]]}}, "values": {"formation_energy_eV_per_atom": -2.167, "energy_above_hull_meV_per_atom": 17, "cohesive_energy_eV_per_atom": 4.56, "band_gap_eV": 1.93, "gap_is_direct": true, "least_direct_gap_eV": 1.93, "density_g_per_cm3": 5.07, "volume_Å3_per_atom": 41.41, "magnetic_order": "none", "formation_energy_with_spin_orbit_eV_per_atom": -2.162, "band_gap_with_spin_orbit_eV": 1.69, "least_direct_gap_with_spin_orbit_eV": 1.69, "dimensions_of_bonding": 3, "is_polar": false, "nearest_neighbours_Å": {"Ba–Se": 3.37, "Ba–Te": 3.44}, "neighbours": {"Ba1": "6 Te (2 at 3.46 and 4 at 3.47 Å) [BaTe₆ octahedron]", "Ba2": "4 Te at 3.44 Å and 2 Se at 3.46 Å [BaTe₄Se₂ octahedron]", "Ba3": "2 Se at 3.37 Å and 4 Te (2 at 3.47 and 2 at 3.55 Å) [BaSe₂Te₄ octahedron]", "Te1": "6 Ba (2 at 3.46 and 4 at 3.55 Å)", "Te2": "6 Ba (2 at 3.44 and 4 at 3.47 Å)", "Se": "6 Ba (4 at 3.37 and 2 at 3.46 Å)"}, "lowest_mixture_of_other_formulas": [{"formula": "BaTe", "space_group": "Fm-3m", "share_of_atoms": 0.75, "formation_energy_eV_per_atom": -2.114, "structure_is_from": "the Materials Project"}, {"formula": "BaSe", "space_group": "Fm-3m", "share_of_atoms": 0.25, "formation_energy_eV_per_atom": -2.395, "structure_is_from": "the Materials Project"}], "energy_above_that_mixture_meV_per_atom": 17}, "notes_on_the_results": {"notes": ["Through its 6 Te, Ba1 shares edges with 12 Ba, and corners with 6 Ba (Ba–Te–Ba 180°). Through their 4 Te and 2 Se, Ba2 and Ba3 each share edges with 12 Ba, and corners with 6 Ba (Ba–Te/Se–Ba 176 to 180°).", "Another structure of this formula, one from Alexandria in space group Cmmm, lies 1 meV per atom below the crystal, which counts as a tie, and has nearly the same volume.", "No moments survive from a start with parallel spins.", "The band gap is direct, at Γ. The conduction bands are as low at the zone-boundary point k = (0.5, 0, 0), to within 0.01 eV. Here k is in the reciprocal axes of the conventional cell."], "on_the_method": {"known_error": "On compounds with a large volume per atom in our tests, it missed measured formation enthalpies by 0.06 eV per atom and volumes by 1.7% on average. Its competing phases and elements may have used any of our builds. Put on one zero, their energies agreed within 0.13 meV per atom in nine of ten, but about one magnetic run in fifty ended in another state."}}, "run_times": {"relaxation_and_ground_state": ["The learned potential PET-MAD, first guess at the structure, which DFT may not use (8 atoms): 14 s on 4 vCPUs (AMD EPYC).", "r²SCAN+rVV10 single point, 2 runs (8 atoms): 9 s (16 k-points) and 15 s (36 k-points, spin-polarised) on 4 vCPUs (AMD EPYC).", "r²SCAN+rVV10 relaxation (8 atoms, 36 k-points, 5 steps): 17 s on 4 vCPUs (AMD EPYC).", "r²SCAN+rVV10 relaxation (8 atoms, 120 k-points, 3 steps): 11 s on 16 vCPUs (AMD EPYC).", "r²SCAN+rVV10 single point with band energies (8 atoms, 36 k-points, bands at 54 k-points): 7 s on 16 vCPUs (AMD EPYC).", "r²SCAN+rVV10 single point with band energies (8 atoms, 36 k-points, bands at 18 k-points): 13 s on 4 vCPUs (AMD EPYC).", "r²SCAN+rVV10+SOC single point with band energies, 2 runs (8 atoms, 16 k-points): 11 s (bands at 12 k-points) and 16 s (with a search for the band edges over many further k-points) on 16 vCPUs (AMD EPYC).", "Together these used 17 vCPU-minutes."]}}